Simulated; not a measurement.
{"formula": "Mg2CrRh9", "space_group": "P4/mmm", "property": "orbital make-up of the electronic states", "method": {"name": "r²SCAN, with Löwdin's projections of the states", "program": "our DFT code", "known_error": "In our tests on 61 crystals, our DFT code and VASP agreed within 0.05 eV on a centre and 1 point on a share nine times in ten, but another choice of orbitals often changes a share by 10 to 60% of itself, and typically moves a centre by 0.1 eV, or by 0.3 for an early metal's d and 0.7 for a metal's p."}, "notes": ["Our DFT code projects the states on free atoms' orbitals, made orthogonal by Löwdin's method, and our own script averages over energy, so counts and shares are approximate.", "A shell's centre is the mean energy of the middle 80% of its filled states, over all its element's atoms, and its marks are the means around their 10% and 90% points. Its count includes its share of the bonds, so a formally empty shell has one too.", "Energies are from the Fermi level, and states are counted down to −12 eV, or −17 for Cr 3d. A shell may have gaps between its marks, so its centre is a mean and needn't be a level. Weight in a distant band can pull a mark far out, and the centre too.", "Densities of states are of both spins, and are converged to about 5%, except beside narrow peaks and in dips. Those at the Fermi level are averaged over about 0.1 eV, so beside a steep edge they take in its tail.", "The rest of the states lies in shells that aren't named, such as most elements' outer s, or in no orbital, as between the atoms. Most metals' empty p shells aren't projected on, so their neighbours' counts and shares take in part of that weight.", "The remaining notes are on the crystal's structure and ground state.", "r²SCAN puts the magnetic metals Cr, Fe and Co too low in energy beside many of their compounds, so one that has been made can seem unstable, most of all where that element is among its competing phases.", "r²SCAN can give a metal moments that are too large, or that the real one lacks, and can choose the wrong order."], "values": {"filled_shells": {"Cr 3d": {"electrons_per_atom": 4.9, "centre_eV": -2.39, "lower_mark_eV": -4.9, "upper_mark_eV": -0.5}, "Rh 4d": {"electrons_per_atom": 8.3, "centre_eV": -2.66, "lower_mark_eV": -4.8, "upper_mark_eV": -0.6}}, "states_at_the_fermi_level_per_eV_per_atom": 0.91, "mean_states_per_eV_per_atom_in_ranges_from_the_fermi_level": {"−1.5 to 0 eV": 1.38, "−0.3 to 0 eV": 1.03, "0 to 0.3 eV": 0.87, "0 to 1.5 eV": 0.81}, "shares_at_the_fermi_level_percent": {"Rh 4d": 81, "Cr 3d": 8, "the rest": 11}, "states_at_the_fermi_level_per_eV_per_atom_of_its_element": {"Cr 3d": 0.86, "Rh 4d": 0.98}}, "structure": {"cell": {"a": 3.813, "c": 11.533}, "sites": [["Mg", "2g", 0, 0, 0.3324], ["Cr", "1a", 0, 0, 0], ["Rh", "1c", 0.5, 0.5, 0], ["Rh", "2e", 0, 0.5, 0.5], ["Rh", "2h", 0.5, 0.5, 0.3299], ["Rh", "4i", 0, 0.5, 0.1602]], "relaxed_in": "r²SCAN", "starting_structure": "a calculated one from the Alexandria database"}, "ground_state": {"method": "r²SCAN", "program": "our DFT code", "energy_above_hull_meV_per_atom": 42, "magnetic_order": "antiferromagnetic"}, "notes_on_the_results": {"notes": ["Within 1.5 eV of the Fermi level the density of states, per eV and atom and averaged over about 0.1 eV, is highest (1.81) at −0.85 eV. Within 1.5 eV of the Fermi level it is lowest (0.28) at the upper end of that range."]}, "run_times": {"this_property": ["Our DFT code, r²SCAN single point with density of states (24 atoms, 147 k-points, 864-point k-mesh for the density of states, spin-polarised): 2.3 min on 16 vCPUs (Intel Xeon)."]}}